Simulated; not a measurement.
{"formula": "Rb2Cu3NpF12", "space_group": "C2", "property": "Mössbauer parameters", "of": {"nucleus": "237Np"}, "method": {"name": "r²SCAN+rVV10", "program": "dft", "known_error": "In our tests its isomer shifts missed 6 measured ones by 6 mm/s on average, of a range of 92."}, "notes": ["The parameters are for atoms at rest. They are calculated with harder PAW data than usual. Velocities are for the γ ray of 59.54 keV. They are calculated without the U, on the structure and in the magnetic order that r²SCAN+U+rVV10 gave. The coupling is eQVzz, for the ground level's tabulated quadrupole moment Q of +3886 mb (Stone, IAEA, INDC(NDS)-0833, 2021).", "The isomer shift is against NpAl₂, from the density at the nucleus by a straight line that is fitted to the measured shifts of 6 sites. So few sites, of which only one is in a metal, make the known error itself unsure. The one of Np(VI) was missed by 16 mm/s when it was left out of the fit. We haven't compared this nucleus's calculated couplings with measured ones.", "Spin–orbit coupling is left out, which can move the gradients at and beside Np. In our tests it moved some heavy elements' by next to nothing, and Bi's in Bi₂Se₃ by over half.", "The gradients are those of the magnetic state, whose order, uneven filling of the orbitals or slight distortion can give a site a gradient or an asymmetry that the structure's symmetry forbids.", "The remaining notes are on the crystal's structure and ground state.", "A partly filled 5f shell has several states in r²SCAN, and a calculation can end in one that is up to 0.1 eV per atom above the lowest, with another gap and another ranking of the magnetic orders. An order of the 5f electrons can distort a crystal far more here than it really does: in our tests it strained a cubic one by 3.5%.", "The ground state's moments on neptunium are the spins alone, without the orbital moments that spin–orbit coupling brings. The real moments on neptunium, and their order, may be quite different, or they may vanish.", "r²SCAN puts the filled 5f levels of neptunium too high and the empty ones too low, so the real gap may be much wider than r²SCAN's, as it was by 1.5 to 2 eV in our tests of three dioxides.", "With spin–orbit coupling a gap in r²SCAN+U+rVV10 is usually too narrow, so it needn't be nearer the real one than the gap without.", "r²SCAN+U+rVV10 can choose the wrong magnetic order, or give one to a crystal that really has none."], "caution": "The crystal's structure or ground state is in some doubt; see the notes after the results.", "values": {"sites": {"Np": {"isomer_shift_mm_per_s": -3, "quadrupole_coupling_mm_per_s": null}}}, "structure": {"cell": {"a": 12.266, "b": 7.12, "c": 7.573, "beta": 122.95}, "sites": [["Rb", "4c", 0.1088, 0, 0.3237], ["Cu", "2a", 0, 0.5291, 0], ["Cu", "4c", 0.2442, 0.2834, 0.9866], ["Np", "2b", 0, 0.5354, 0.5], ["F", "4c", 0.0728, 0.3394, 0.9171], ["F", "4c", 0.0966, 0.7255, 0.9828], ["F", "4c", 0.1146, 0.5691, 0.3575], ["F", "4c", 0.1247, 0.7805, 0.6602], ["F", "4c", 0.1355, 0.2967, 0.6293], ["F", "4c", 0.215, 0.0349, 0.0398]], "relaxed_in": "r²SCAN+U+rVV10 (U = 3 eV on Cu)", "starting_structure": "a calculated one from the Alexandria database"}, "ground_state": {"method": "r²SCAN+U+rVV10", "program": "dft", "energy_above_hull_meV_per_atom": 68, "magnetic_order": "antiferromagnetic", "kind_of_order_is_decided_in_this_method": false}, "notes_on_the_results": {"notes": ["At Np the calculation gives a quadrupole coupling eQVzz of +161.31 mm/s, from Vzz = +82.4 at 62° to its shortest bond (to F) and η = 0.01, with Vzz in 10²¹ V/m².", "No quadrupole coupling is given as a value, since the f shell may be partly filled, and this calculation can't be relied on for which of its orbitals are filled.", "No hyperfine field is given, since at Np it usually comes mostly from the 5f electrons' orbital moment, which needs spin–orbit coupling.", "The remaining notes are on the crystal's structure and ground state.", "The crystal's relaxation began in space group R-3m with 18 atoms in the primitive cell, and didn't keep that symmetry.", "The magnetic order is undecided, since the lowest states are too close to rank with confidence.", "The electrons with a U may settle in several states, and this is the lowest that a search found in this cell.", "The ground state's band edges weren't searched for again with spin–orbit coupling, so its gap with that may be too wide."]}, "run_times": {"this_property": ["r²SCAN+rVV10 single point, 2 runs (36 atoms, spin-polarised): 2.4 min (18 k-points) and 6.4 min (72 k-points) on 16 vCPUs (Intel Xeon).", "r²SCAN+rVV10 single point with electric field gradients (36 atoms, 72 k-points, spin-polarised, 800 eV cutoff): 20 min on 16 vCPUs (Intel Xeon).", "Together these used 7.6 vCPU-hours."]}}